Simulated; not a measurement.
{"formula": "TiW", "space_group": "P2_1/m", "property": "orbital make-up of the electronic states", "method": {"name": "r²SCAN, with Löwdin's projections of the states", "program": "our DFT code", "known_error": "In our tests on 61 crystals, our DFT code and VASP agreed within 0.05 eV on a centre and 1 point on a share nine times in ten, but another choice of orbitals often changes a share by 10 to 60% of itself, and typically moves a centre by 0.1 eV, or by 0.3 for an early metal's d and 0.7 for a metal's p."}, "notes": ["Our DFT code projects the states on free atoms' orbitals, made orthogonal by Löwdin's method, and our own script averages over energy, so counts and shares are approximate.", "A shell's centre is the mean energy of the middle 80% of its filled states, over all its element's atoms, and its marks are the means around their 10% and 90% points. Its count includes its share of the bonds, so a formally empty shell has one too.", "Energies are from the Fermi level, and states are counted down to −17 eV. A shell may have gaps between its marks, so its centre is a mean and needn't be a level. Weight in a distant band can pull a mark far out, and the centre too.", "Densities of states are of both spins, and are converged to about 5%, except beside narrow peaks and in dips. Those at the Fermi level are averaged over about 0.1 eV, so beside a steep edge they take in its tail.", "The rest of the states lies in shells that aren't named, such as most elements' outer s, or in no orbital, as between the atoms. Most metals' empty p shells aren't projected on, so their neighbours' counts and shares take in part of that weight.", "These states are calculated without spin–orbit coupling, which would split W 5d."], "caution": "The crystal's structure or ground state is in some doubt; see the notes after the results.", "structure": {"cell": {"a": 2.747, "b": 4.503, "c": 5.299, "beta": 100.42}, "sites": [["Ti", "2e", 0.1435, 0.25, 0.3751], ["W", "2e", 0.6064, 0.25, 0.8809]], "relaxed_in": "r²SCAN", "starting_structure": "a calculated one from the Alexandria database"}, "values": {"filled_shells": {"Ti 3d": {"electrons_per_atom": 2.9, "centre_eV": -1.39, "lower_mark_eV": -3.5, "upper_mark_eV": -0.2}, "W 5d": {"electrons_per_atom": 5.1, "centre_eV": -2.16, "lower_mark_eV": -3.9, "upper_mark_eV": -0.6}}, "states_at_the_fermi_level_per_eV_per_atom": 0.95, "mean_states_per_eV_per_atom_in_ranges_from_the_fermi_level": {"−1.5 to 0 eV": 1.26, "−0.3 to 0 eV": 1.23, "0 to 0.3 eV": 0.88, "0 to 1.5 eV": 0.67}, "shares_at_the_fermi_level_percent": {"Ti 3d": 54, "W 5d": 29, "the rest": 17}, "states_at_the_fermi_level_per_eV_per_atom_of_its_element": {"Ti 3d": 1.03, "W 5d": 0.55}}, "ground_state": {"method": "r²SCAN", "program": "our DFT code", "energy_above_hull_meV_per_atom": 48, "magnetic_order": "antiferromagnetic", "kind_of_order_is_decided_in_this_method": false}, "notes_on_the_results": {"notes": ["Within 1.5 eV of the Fermi level the density of states, per eV and atom and averaged over about 0.1 eV, is highest (1.50) at −0.55 eV. It stays above half of that from −2.23 to +0.72 eV, which reaches beyond those 1.5 eV. Within 1.5 eV of the Fermi level it is lowest (0.33) at +1.00 eV.", "The remaining notes are on the crystal's structure and ground state.", "The magnetic order is undecided, since the lowest states are too close to rank with confidence. DFT often gives a metal weak moments that the real one lacks, so this one's may not be real."]}, "run_times": {"this_property": ["Our DFT code, r²SCAN single point with density of states (4 atoms, 728 k-points, 4,680-point k-mesh for the density of states, spin-polarised): 68 s on 16 vCPUs (AMD EPYC)."]}}